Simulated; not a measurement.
{"title": "CHF₃ breaking its C–F bond, on bare monoclinic ZrO₂(-111)", "sort": "an etchant's dissociation", "process": "chemical etching, by neutral molecules or atoms in a vacuum, with no ions, light or solvent", "equation": "the surface + CHF₃(g) → CHF₂ (on 1 O and 1 Zr) + F (on 2 Zr)", "notation": "A star marks an atom that is bound to the rest of the solid, a dot a dangling bond, and (g) one molecule or atom in the gas.", "surface": "bare monoclinic ZrO₂(-111).", "molecules": ["CHF₃, trifluoromethane"], "series": [{"series": "A molecule breaks one of its bonds on a bare surface (the surface: bare monoclinic ZrO₂(-111))", "what_changes": "the etchant", "here": "CHF₃"}, {"series": "A molecule breaks one of its bonds on a bare surface (the etchant: CHF₃)", "what_changes": "the surface and its site", "here": "bare monoclinic ZrO₂(-111)"}], "method": {"slab": "The slab was cut from the bulk crystal, with 3 trilayers, of which the lowest is held. Its back is bare and relaxed. For this record DFT relaxed all but the 36 held atoms of the slab's 108 (Zr₃₆O₇₂), in a periodic cell of 11.97 by 12.18 Å at 114° (1.33 nm²) that is 25 Å high.", "dft": "Plane-wave PAW DFT, with a cutoff of 570 eV (around which the plane waves fade out), the Γ point alone, Gaussian smearing of 0.01 eV and a dipole correction. Each gas is one molecule in a box, at the same cutoff. Structures were converged on r²SCAN+rVV10's own forces, to 0.03 eV/Å unless a doubt says otherwise, by our optimiser, in which a learned potential only chooses the next point. Each energy is then a single point with a search for lower electronic states, magnetic ones included. The values in HSE06-D3(BJ), rev-vdW-DF2, RPBE and ωB97M-V are such single points on r²SCAN+rVV10's structures, and not those methods' own minima or saddles. RPBE has no dispersion term, so can put a state that dispersion binds, as it does a large adsorbed molecule, far too high.", "search": "Paths were searched with the potential PET-MAD (PET-MAD-S 1.6, learned from r²SCAN without spin), with D3(BJ) added. From 15 choices of reacting atoms it relaxed 331 poses with the bonds half made, tried to climb from 65 of them to saddles, and drove the bonds from 30 other starts, and found 54 paths, repeats included. 3 of the lowest paths were then tried in DFT. A path, or another reaction altogether, may exist. Beside those counts, a second search from 40 new starts, with another learned potential, offered DFT no further path. The lowest product was sought from poses of the whole gas, and then by 635 relaxations in another learned potential, with the fragments set down at random sites or as in like cases' products. DFT relaxed 3 of the forms that those searches gave. The times that are listed leave out those searches' runs on the potentials.", "zero_point_terms": "They are harmonic, from the vibrations of 15 atoms at and around the reacting bonds, with all the others held.", "warnings": "The optimiser's points go through the program's interface for dynamics, which can warn of a trajectory's energy whenever the search jumps to an unrelated structure. A real change of electronic state at a given structure shows against its single point, and is then listed as a doubt."}, "known_errors": ["This sort of step hasn't been checked against measurements. Where 17 saddles from the same search were set against experiments, mostly for small molecules on silicon and metals, r²SCAN+rVV10's energy from the gas was off by 0.38 eV on average (70% of their mean size), and too low in 16.", "In a random 44 steps with a whole barrier, a harder search from another seed moved that by a mean 0.04 eV (3%), and lowered no highest saddle by over 0.05 eV, but in two it found only a barrier 0.3 or 0.5 eV (5 or 48%) higher. Of eight with a partial or stray path, it lowered one by 1.05 eV (75% of those barriers' mean). Of 11 with no barrier, it gave a saddle in one. ", "Energies are electronic ones, extrapolated to no smearing, with no zero-point, thermal or entropy terms and no spin–orbit coupling. They hold for this slab and coverage, and the slab's size wasn't varied for this case."], "reacting_bonds": {"mechanism_searched": "One C–F bond parts. The halves were drawn towards open atoms of the surface, but are free to end anywhere, or to part further.", "where_the_product's_search_began": "with F drawn to Zr and C to O", "bonds_to_break": ["F111–C109"], "pairs_that_the_search_drew_together": ["Zr88–F111", "O106–C109"]}, "outcome": "No path for this step was found, so the barrier is unknown. The search ended thus: “It reacted in another way first.” The product is the lowest that a separate search with the potential found, relaxed by DFT. That was the first search's, and a lower one was then found. The lowest product found with no other bond of the gas parted is CHF₂ (on 1 O and 1 Zr) + F (on 3 Zr).", "values": [{"quantity": "barrier", "definition": "No path was found.", "eV": null}, {"quantity": "adsorption energy", "definition": "The energy of the adsorbed complex less that of the reactants apart. It's negative where the gas binds, before it reacts. Only places near the reacting sites were searched.", "eV": {"r²SCAN+rVV10": -0.73, "HSE06-D3(BJ)": -0.59, "rev-vdW-DF2": -0.54, "RPBE": 0.11, "ωB97M-V": -0.74}, "agreement": "The slab's 4 methods with dispersion agree on the sign, and span 0.20 eV, or 27% of r²SCAN+rVV10's value. RPBE, without dispersion, has the opposite sign to r²SCAN+rVV10.", "zero_point_term_to_add_eV": {"r²SCAN+rVV10": 0.03}}, {"quantity": "reaction energy", "definition": "The energy of the surface after the step less that of the reactants apart. It's negative where the step releases energy.", "eV": {"r²SCAN+rVV10": -2.46, "HSE06-D3(BJ)": -2.22, "rev-vdW-DF2": -2.15, "RPBE": -1.24, "ωB97M-V": -2.51}, "agreement": "The slab's 4 methods with dispersion agree on the sign, and span 0.36 eV, or 15% of r²SCAN+rVV10's value. RPBE, without dispersion, has the same sign as r²SCAN+rVV10.", "zero_point_term_to_add_eV": {"r²SCAN+rVV10": 0.01}}, {"quantity": "reaction energy to the lowest product found", "definition": "The energy of the same bond's splitting, to the lowest product of a separate search over sites and conformers, which a learned potential proposed and DFT relaxed. No path to that product was calculated. This case's series take this value. In it C109 is bonded to H110, O107, F113 and F112; F111 is bonded to Zr90, Zr97 and Zr82.", "eV": {"r²SCAN+rVV10": -2.62, "HSE06-D3(BJ)": -2.32, "rev-vdW-DF2": -2.27, "RPBE": -1.23, "ωB97M-V": -2.67}, "agreement": "The slab's 4 methods with dispersion agree on the sign, and span 0.40 eV, or 15% of r²SCAN+rVV10's value. RPBE, without dispersion, has the same sign as r²SCAN+rVV10."}], "states": {"about": "All of these are r²SCAN+rVV10's, unless a key names another method. An atom's number is its place in the cell, and a bonded neighbour is any atom within about 1.3 times the sum of the covalent radii, which at a saddle can be a mere contact. Energies count from the surface before the step, with any arriving gas far away. Stiff vibrations are the harmonic ones above 1300 cm⁻¹, of the atoms around the reacting bonds alone. A slab's gap and edges are those of the whole thin slab at its k-points, surface states and underside included, so they aren't the material's own. Where a molecule has no bound empty level, its LUMO is a state of its box. The dipole is the whole cell's, and is positive where its positive end is on top.", "in_order": [{"state": "the surface before the step", "is": "a minimum", "bonded_neighbours_Å": {"Zr88": "O96 2.06, O101 2.11, O77 2.12, O67 2.12, O79 2.12, O86 2.16", "O106": "Zr82 1.98, Zr99 1.98"}, "bader_charges_e": {"Zr88": 2.65, "O106": -1.21}, "gap_eV": {"r²SCAN+rVV10": 4.17, "HSE06-D3(BJ)": 5.26}, "band_edges_from_the_vacuum_eV": {"r²SCAN+rVV10": {"highest_filled": -6.88, "lowest_empty": -2.71}, "HSE06-D3(BJ)": {"highest_filled": -7.57, "lowest_empty": -2.31}}, "dipole_e_Å": 0.0}, {"state": "the arriving gas", "is": "a molecule of CHF₃", "lengths_Å": {"F111–C109": 1.34}, "stiff_vibrations_per_cm": [1378, 1383, 3103], "bonded_neighbours_Å": {"C109": "H110 1.09, F112 1.34, F111 1.34, F113 1.34", "F111": "C109 1.34"}, "bader_charges_e": {"C109": 1.93, "F111": -0.67}, "homo_lumo_gap_eV": {"r²SCAN+rVV10": 9.86, "HSE06-D3(BJ)": 10.66}}, {"state": "the adsorbed complex", "is": "a minimum off the path, the lowest that was found with the gas whole, which may lie at another site", "energy_eV": -0.73, "lengths_Å": {"F111–C109": 1.37, "F112–Zr93": 2.55, "F111–Zr88": 2.77}, "stiff_vibrations_per_cm": [1404, 1428, 3050], "bonded_neighbours_Å": {"Zr88": "O96 2.05, O77 2.12, O101 2.12, O79 2.13, O67 2.13, O86 2.16", "Zr93": "O72 2.03, O105 2.09, O86 2.11, O96 2.17, O81 2.23, O100 2.26, F112 2.55", "C109": "H110 1.10, F113 1.32, F111 1.37, F112 1.37", "F111": "C109 1.37", "F112": "C109 1.37, Zr93 2.55"}, "bader_charges_e": {"Zr88": 2.66, "Zr93": 2.67, "C109": 1.8, "F111": -0.69, "F112": -0.69, "sum over the atoms from the gas": -0.03}, "gap_eV": {"r²SCAN+rVV10": 4.17, "HSE06-D3(BJ)": 5.26}, "dipole_e_Å": 0.06, "other_bonds_since_the_reactants": "Zr93–F112 formed"}, {"state": "the surface after the step", "is": "a minimum", "energy_eV": -2.46, "lengths_Å": {"F111–C109": 5.05, "Zr88–F111": 2.05, "O106–C109": 1.3}, "stiff_vibrations_per_cm": [1322, 1394, 3082], "bonded_neighbours_Å": {"Zr88": "F111 2.05, O96 2.08, O77 2.14, O79 2.19, O101 2.20, O86 2.23, O67 2.23", "O106": "C109 1.30, Zr82 2.22, Zr99 2.31", "C109": "H110 1.09, O106 1.30, F113 1.35, F112 1.47", "F111": "Zr88 2.05, Zr83 2.74"}, "bader_charges_e": {"Zr88": 2.7, "O106": -1.34, "C109": 1.8, "F111": -0.78, "sum over the atoms from the gas": -0.21}, "gap_eV": {"r²SCAN+rVV10": 4.15, "HSE06-D3(BJ)": 5.24}, "band_edges_from_the_vacuum_eV": {"r²SCAN+rVV10": {"highest_filled": -6.87, "lowest_empty": -2.72}, "HSE06-D3(BJ)": {"highest_filled": -7.55, "lowest_empty": -2.32}}, "dipole_e_Å": 0.01, "other_bonds_since_the_reactants": "Zr83–F111 and Zr99–F112 formed"}]}, "structures": {"about": "Positions in Å of the reacting groups and the atoms that hold them, with the vacuum along +z. The minima and saddles are r²SCAN+rVV10's. The slab is periodic in its plane, so two bonded atoms may be printed a cell apart.", "the surface before the step": "O67 1.65 5.68 11.30; O77 3.25 7.35 12.66; O79 2.46 3.75 12.86; Zr82 1.43 1.84 13.38; Zr83 2.10 9.25 13.38; O86 0.89 7.57 13.67; Zr88 2.03 5.77 13.38; O96 0.11 5.24 13.88; Zr99 -1.19 3.55 13.91; O101 3.90 5.37 14.27; O106 0.34 2.67 14.81", "the surface after the step": "O67 1.66 5.68 11.29; O77 3.31 7.34 12.62; O79 2.45 3.77 12.89; Zr82 1.58 1.77 13.23; Zr83 2.13 9.20 13.40; O86 0.79 7.64 13.20; Zr88 2.06 5.84 13.48; O96 0.11 5.28 13.94; Zr99 -1.31 3.66 13.86; O101 4.09 5.27 14.13; O106 0.50 2.69 14.93; C109 0.16 2.73 16.18; H110 0.81 3.25 16.89; F111 2.50 7.06 15.07; F112 -1.10 3.50 16.21; F113 -0.18 1.53 16.70"}, "run_times": ["search for the step's paths with the learned potential PET-MAD and D3(BJ), 2 runs (113 atoms): 3,619 to 4,894 s each on 16 vCPUs (AMD EPYC).", "starts for a second search with the learned potential PET-MAD and D3(BJ), 2 runs (113 atoms): 253 to 268 s each on 8 vCPUs (Intel Xeon).", "searches for saddles and their ends with a learned potential, and not DFT, 2 runs (113 atoms): 109 to 253 s each on one shared H100.", "r²SCAN+rVV10 relaxation, with the learned potential PET-MAD choosing the steps, 10 runs (108 to 113 atoms): 45 to 128 s each on 16 vCPUs (AMD EPYC, AMD EPYC 9755, Intel Xeon).", "r²SCAN+rVV10 single point, with a search for lower electronic states, 10 runs (108 to 113 atoms): 81 to 180 s each on 16 vCPUs (AMD EPYC, AMD EPYC 9755, Intel Xeon, Intel Xeon 6975P-C).", "r²SCAN+rVV10 relaxation of a molecule in the DFT code, with the learned potential PET-MAD choosing the steps (5 atoms): 20 s on 8 vCPUs (AMD EPYC).", "r²SCAN+rVV10 single point of a molecule in the DFT code, with a search for lower electronic states (5 atoms): 22 s on 8 vCPUs (AMD EPYC).", "r²SCAN+rVV10 search for saddles and their ends in the DFT code, with the learned potential PET-MAD choosing the steps, 2 runs (113 atoms): 785 to 6,512 s each on 16 vCPUs (AMD EPYC).", "search for the lowest product with the learned potential PET-MAD and D3(BJ) (113 atoms): 383 s on 16 vCPUs (Intel Xeon).", "rev-vdW-DF2 single point, with a search for lower electronic states, 5 runs (108 to 113 atoms): 56 to 82 s each on 16 vCPUs (AMD EPYC, Intel Xeon, Intel Xeon 6975P-C).", "RPBE single point, with a search for lower electronic states, 5 runs (108 to 113 atoms): 30 to 65 s each on 16 vCPUs (AMD EPYC, Intel Xeon, Intel Xeon 6975P-C).", "HSE06-D3(BJ) single point, with a search for lower electronic states (113 atoms): 22 s on one H100.", "ωB97M-V single point, with a search for lower electronic states, 2 runs (108 to 113 atoms): 42 to 54 s each on one H100.", "rev-vdW-DF2 single point of a molecule in the DFT code, with a search for lower electronic states (5 atoms): 11 s on 8 vCPUs (AMD EPYC).", "RPBE single point of a molecule in the DFT code, with a search for lower electronic states (5 atoms): 7 s on 8 vCPUs (AMD EPYC).", "HSE06-D3(BJ) single point of a molecule in the DFT code, with a search for lower electronic states (5 atoms): 18 s on 8 vCPUs (AMD EPYC).", "ωB97M-V single point of a molecule in the DFT code, with a search for lower electronic states (5 atoms): 46 s on 8 vCPUs (AMD EPYC).", "HSE06-D3(BJ) single point, with a search for lower electronic states, 3 runs (108 to 113 atoms): 16 to 18 s each on one H200.", "ωB97M-V single point, with a search for lower electronic states, 2 runs (113 atoms): 42 to 46 s each on one H200.", "r²SCAN+rVV10 force constants by finite differences in the DFT code, 4 runs (108 to 113 atoms): 388 to 2,564 s each on 16 vCPUs (AMD EPYC, Intel Xeon).", "r²SCAN+rVV10 force constants by finite differences in the DFT code (5 atoms): 59 s on 8 vCPUs (AMD EPYC).", "HSE06-D3(BJ) single point, with a search for lower electronic states (113 atoms): 444 s on 16 vCPUs (AMD EPYC).", "ωB97M-V single point, with a search for lower electronic states (113 atoms): 1,287 s on 16 vCPUs (AMD EPYC)."]}